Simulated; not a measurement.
{"fragment": "Ti(CH3)Cl3", "formula": "TiCH3Cl3", "covered_by": "Cl*, 12 in the cell, or 8.8 a nm²", "face": "γ-TiAl(110)", "about": "Part of a network of reactions for the thermal atomic layer deposition of TiAl on itself. The slab was cut from the crystal at rev-vdW-DF2's lattice (a = 2.808, c = 4.064 Å), and is 8.4 Å thick, with its lowest 57% of atoms held and Al outermost. Its indices are those of the usual four-atom cell, whose a is √2 times that one. In rev-vdW-DF2 it had the lowest surface energy, by only 1 to 3%, of 8 endings of 5 low-index faces that aren't polar, each in its smallest cell, at chemical potentials midway between those of the film's equilibria with its two neighbouring solids. In rev-vdW-DF2's tests of this slab with Cl, CO and an adatom, a finer k-mesh than the energies' moved an energy of adsorption by up to 0.02 eV (1.3%), a wider cell (where the site was the same) by 0.02 eV (1.4%), and more held layers by 0.09 eV (6.0%), where the percentages are of those energies' mean size. The film is taken to be this form of the crystal, though it may grow in another, or be amorphous. The clean slab has no moment in rev-vdW-DF2, but r²SCAN+rVV10 has a magnetic state that is 5 meV an atom lower, which isn't used.", "method": "Plane-wave PAW DFT in our DFT code. rev-vdW-DF2 made the structures and vibrations, from starts that learned potentials proposed, and r²SCAN+rVV10, optB88-vdW and RPBE are single points on those structures. optB88-vdW is close kin to rev-vdW-DF2, so their agreement shows little. RPBE has no dispersion, so it binds large fragments too weakly, to the slab and to each other. A star marks what is adsorbed. Energies are electronic, with no zero-point energy unless they say so. PET-MAD ran with D3 dispersion. The slab is Al48Ti36, with its lowest 48 atoms held, in a cell of 1.37 nm² by 30 Å, with a dipole correction. Its k-mesh is 2×2 shifted for structures and 3×3 for energies, which are extrapolated from a Gaussian smearing of 0.2 eV. Each energy had a search for lower electronic states. rev-vdW-DF2's also tested for a magnet, and the other methods have spin only where it found one. In a bond or a structure the slab's atoms are marked (s) and the layer's (l), and z is from the slab's highest atom under the layer alone. Atoms count as bonded within 1.22 times the sum of their covalent radii plus 0.1 Å, and hollows of different stacking aren't told apart. Wavenumbers are with the slab held still, so by the reduced mass the stretch of a bond to one of its atoms is too low, by up to about half where that atom is much the lighter. The layer is held still too, so the stretch of a heavy atom's bond to one of its light atoms can be several times too low. The layer's copies are spectators, and whatever the equation names is added to them. Every structure has that same count, which stay whole on the slab but are arranged anew, and its energy is taken against the layer alone, as its own search arranged it, which needn't be the lowest way. What is added can squeeze the spectators into the rest of a small cell, which can cost more than on a wide face at this coverage. Only a metal atom that is added, bare or in a complex, may bond to spectators, and not if one of its ligands is their like. Any other bond to one counts as another species, and so as another step. Whether such a layer would form, or last at a process's temperature, isn't tested here.", "the_layer_alone_in_rev-vdW-DF2": {"copies_by_their_bonds": {"Cl to 2 Al": 4, "Cl to 1 Al": 4, "Cl to 1 Al and 2 Ti": 2, "Cl to 2 Al and 2 Ti": 2}, "it_rebuilds_the_face": "It moves atoms of the slab by up to about 1.4 Å."}, "known_errors": ["Against 9 binding energies of H, O and small molecules on Ru, Rh and Ir, derived from measurements, the mean absolute error was 0.33 eV (29% of the mean size) in rev-vdW-DF2, 0.49 (43%) in r²SCAN+rVV10, 0.33 (29%) in optB88-vdW and 0.29 (25%) in RPBE. In rev-vdW-DF2, all of them were too strong. RPBE's error is mostly that of NH₃ and two alkanes, which it binds too weakly or not at all. In rev-vdW-DF2, 7 differences between them of over 0.2 eV (0.61 on average) were 25% off, and 100% had the right sign. So rev-vdW-DF2 missed our pass mark (0.2 eV and 25%, with differences under 50% off and 85% right in sign). Trends between faces are barely tested. No measured case had a halogen, a precursor or a large ligand, or was on Mo or a compound.", "In all 26 whole reactions that were checked against tabulated enthalpies (of metal halides, carbonyls and RuO₄), all four methods put the way from the gaseous precursor to the film too far uphill, by a mean 1.6 to 1.9 eV a molecule (47% to 57% of the mean size). Their spread doesn't show this error, and how it's shared among the steps is unknown.", "That check is of clean faces. Among spectators only two values were checked, water's binding among O on Ru and CO's barrier to burning among O on Rh (with 0.44 of a layer, against the measured 0.5), and the mean absolute error was 0.18 eV (20% of the mean size) in rev-vdW-DF2, 0.33 (37%) in r²SCAN+rVV10, 0.18 (21%) in optB88-vdW and 0.27 (30%) in RPBE. These are too few for a pass.", "A lower arrangement may exist. A fragment that is no step's reactant has seldom had such a start.", "Of 161 random states and tops on covered faces, a search twice as long from another seed found one lower by over 0.1 eV for 29 (18%), by 1.12 eV at most, and only a higher one for 25. It found one for 1 of the 2 that had none.", "In 14 random cases with no spin in the narrower cells, VASP's r²SCAN+rVV10 gave the saddles' heights over their two ends within 0.008 eV of this program's on average (1.0% of their mean size), and 0.04 eV at worst."], "search": "The learned potential PET-MAD relaxed 112 starts, and then 192 changes to the lowest. The starts brought the free molecule down onto the layer or into a hole in it, or took its poses from the clean face, so a lower form may lie behind a barrier. Some were set aside, as one of the slab's atoms left its site (37 starts); it bonded to a spectator (9 starts). Another learned potential relaxed the lowest again. DFT relaxed 7 of the proposed structures.", "reaction": "Ti(CH3)Cl3(g) → Ti(CH3)Cl3*", "its_energy_eV": {"covered": {"rev-vdW-DF2": -0.44, "r²SCAN+rVV10": -0.46, "optB88-vdW": -0.6, "RPBE": 0.43, "range": "1.03 eV, 213% of their mean size (0.16 eV without RPBE)", "signs": "differ, but only by RPBE's"}, "clean": {"rev-vdW-DF2": -2.36, "r²SCAN+rVV10": -2.51, "optB88-vdW": -2.39, "RPBE": -1.13}}, "rise_from_the_clean_face_eV": {"rev-vdW-DF2": 1.93, "r²SCAN+rVV10": 2.05, "optB88-vdW": 1.79, "RPBE": 1.56, "range": "0.49 eV, 27% of their mean size (0.26 eV without RPBE)", "signs": "agree"}, "in_rev-vdW-DF2": {"bonded": "no bond to the slab", "bonded_on_the_clean_face": "Ti to 4 Al and 1 Ti; C to 1 Al; Cl to 1 Al (×3)", "bonds_to_the_slab_Å": "none, and the nearest contact is 3.10 Å", "own_bonds_Å": {"Ti1–C2": 2.04, "C2–H3": 1.1, "C2–H4": 1.1, "C2–H5": 1.1, "Ti1–Cl6": 2.21, "Ti1–Cl7": 2.18, "Ti1–Cl8": 2.19}, "bader_charge_e": -0.04, "bader_charges_e": {"Ti1": 1.87, "C2": -0.43, "H3": 0.03, "H4": 0.04, "H5": 0.04, "Cl6": -0.58, "Cl7": -0.51, "Cl8": -0.51}, "work_function_eV": {"the_layer_alone": 5.2, "with_it": 5.1}, "wavenumbers_cm-1": "13 20 28 31 43 66 108 116 126 147 151 157 365 426 443 510 530 548 1097 1344 1345 2916 3009 3014", "to_the_nearest_spectators_Å": ["H4–Cl(l) 3.02", "H3–Cl(l) 3.16", "Cl6–Cl(l) 3.42"], "structure_Å": "Ti1 0.00 0.00 4.07; C2 -1.69 1.06 3.66; H3 -2.27 0.53 2.89; H4 -1.40 2.06 3.29; H5 -2.30 1.16 4.57; Cl6 1.12 -0.04 2.16; Cl7 1.03 1.14 5.62; Cl8 -0.66 -1.99 4.71; Cl(l) -1.77 4.50 1.56; Cl(l) -4.88 2.15 2.13; Cl(l) 1.41 3.22 1.18"}, "notes": ["Ti(CH3)Cl3* is bound differently on the clean face (Ti to 4 Al and 1 Ti; C to 1 Al; Cl to 1 Al (×3)), so the two faces' values are of unlike states."], "doubts": ["Some of these results are doubtful; see the notes after them."], "notes_on_the_results": {"doubts": ["Ti(CH3)Cl3*, with the layer, moves an atom of the slab by about 1.91 Å, so it doesn't simply lie on the face as that was cut.", "In rev-vdW-DF2 1 of 7 starts of Ti(CH3)Cl3* didn't stay as they were. The lowest of those moved an atom of the surface by 2.2 Å, 0.37 eV above the given state.", "The layer itself may not last. In rev-vdW-DF2 a structure of it in which one of the slab's atoms left its site lay 0.17 eV lower, and was set aside."]}, "run_times": ["a search for a fragment's layers with the learned potential PET-MAD (108 atoms): 5,760 s on 16 vCPUs (AMD EPYC).", "anneals by molecular dynamics, and relaxations with a learned potential, and not DFT (96 atoms): 136 s on one shared H100.", "relaxations with a learned potential, and not DFT, 2 runs (96 to 104 atoms): 1 to 2 s each on one shared H100.", "rev-vdW-DF2 relaxation of a slab in our DFT code, 12 runs (96 to 104 atoms): 104 to 768 s each on 16 vCPUs (AMD EPYC, Intel Xeon).", "rev-vdW-DF2 single point on a slab in our DFT code, with a search for lower electronic states, 8 runs (96 to 104 atoms): 35 to 1,048 s each on 16 vCPUs (AMD EPYC, Intel Xeon).", "a search for a fragment's poses with the learned potential PET-MAD (92 atoms): 930 s on 16 vCPUs (AMD EPYC).", "a search for a fragment's poses among spectators with the learned potential PET-MAD (104 atoms): 2,261 s on 16 vCPUs (Intel Xeon).", "r²SCAN+rVV10 single point on a slab in our DFT code, with a search for lower electronic states, 5 runs (96 to 104 atoms): 168 to 425 s each on 16 vCPUs (AMD EPYC, Intel Xeon).", "optB88-vdW single point on a slab in our DFT code, with a search for lower electronic states, 5 runs (96 to 104 atoms): 66 to 190 s each on 16 vCPUs (AMD EPYC, Intel Xeon).", "RPBE single point on a slab in our DFT code, with a search for lower electronic states, 5 runs (96 to 104 atoms): 45 to 71 s each on 16 vCPUs (AMD EPYC, Intel Xeon).", "rev-vdW-DF2 force constants of an adsorbate by finite differences in our DFT code, 2 runs (104 atoms): 428 to 1,106 s each on 16 vCPUs (AMD EPYC, Intel Xeon).", "rev-vdW-DF2 relaxation with a molecule's height held in our DFT code, with the learned potential PET-MAD choosing the steps (104 atoms): 219 s on 16 vCPUs (Intel Xeon)."]}